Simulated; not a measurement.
{"formula": "SrTbAuTe3", "space_group": "Cmcm", "property": "electric field gradients and quadrupole couplings", "method": {"name": "r²SCAN+rVV10", "program": "our DFT code", "known_error": "These runs use's own PAW data, which differ from the ground state's."}, "notes": ["The gradients are for atoms at rest. Vzz is the tensor's principal value of largest size. A coupling is the size of eQVzz/h, for the isotope's tabulated quadrupole moment Q (Stone, IAEA, INDC(NDS)-0833, 2021). A site's number counts its element's sites in the structure's order.", "Spin–orbit coupling is left out, which can move the gradients at and beside Au and Te. In our tests it moved some heavy elements' by next to nothing, and Bi's in Bi₂Se₃ by over half.", "Any hyperfine field from the 4f moments of Tb is left out.", "The remaining notes are on the crystal's structure and ground state.", "Tb is calculated as trivalent, with its 4f electrons held in the core, so their moment and levels are left out. Its PAW file is pslibrary's, regenerated with an added f projector that was set by agreement with VASP.", "Without spin–orbit coupling, a narrow gap in r²SCAN+rVV10 of a compound of Sb, Te, Hg or Tl can be too wide as well as too narrow.", "With spin–orbit coupling a gap in r²SCAN+rVV10 is usually too narrow, so it needn't be nearer the real one than the gap without.", "The ground state's values with spin–orbit coupling are our DFT code's without it, plus the changes that VASP finds in r²SCAN, since our DFT code can't add it with our PAW files that hold 4f electrons in the core."], "caution": "Some of these results are doubtful; see the notes after them.", "values": {"sites": {"Sr": {"Vzz_1e21_V_per_m2": -1.97, "asymmetry": 0.04, "isotope": "87Sr", "quadrupole_coupling_size_MHz": 14.5, "highest_NQR_line_MHz": 2.42}, "Tb": {"Vzz_1e21_V_per_m2": null}, "Au": {"Vzz_1e21_V_per_m2": 6.22, "asymmetry": 0.66, "Vzz_axis": "along a", "isotope": "197Au", "quadrupole_coupling_size_MHz": 82.3, "highest_NQR_line_MHz": 44.0}, "Te1": {"Vzz_1e21_V_per_m2": -19.2, "asymmetry": 0.18}, "Te2": {"Vzz_1e21_V_per_m2": 26.4, "asymmetry": 0.09}}}, "structure": {"cell": {"a": 4.355, "b": 14.645, "c": 11.342}, "sites": [["Sr", "4c", 0, 0.2363, 0.25], ["Tb", "4a", 0, 0, 0], ["Au", "4c", 0, 0.5327, 0.25], ["Te", "4c", 0, 0.9117, 0.25], ["Te", "8f", 0, 0.3555, 0.5552]], "relaxed_in": "r²SCAN+rVV10", "starting_structure": "a calculated one from the Alexandria database"}, "ground_state": {"method": "r²SCAN+rVV10", "program": "our DFT code", "energy_above_hull_meV_per_atom": 10, "magnetic_order_without_4f_moments": "none"}, "notes_on_the_results": {"notes": ["In 10²¹ V/m², Vzz comes out as −4.79 (asymmetry 0.98) at Tb. That isn't given as a value, since the 4f electrons are frozen as a round shell, which leaves out their own gradient.", "By Löwdin's projections in our DFT code, Au's d orbitals hold 9.76 electrons, and dxy + dx²−y² − (dxz + dyz)/2 − dz² is −0.01, with z along the axis of Vzz. These counts move charge from anions to cations, so they compare only between sites with like neighbours, and to about 0.03 electron. A positive imbalance makes Vzz more positive, but uneven p orbitals, which aren't counted, often outweigh it.", "The gradient at Au is less sure than the known error says. Those of linear gold(I) were 11 to 38% too small, and those of square-planar gold(III) up to 1.9 mm/s off, most of all where the measured one is near zero.", "Where the asymmetry is near 1, Vzz's sign and axis say little.", "The remaining notes are on the crystal's structure and ground state.", "The ground state's band edges weren't searched for again with spin–orbit coupling, so its gap with that may be too wide."]}, "run_times": {"this_property": ["Our DFT code, r²SCAN+rVV10 single point with electric field gradients (12 atoms, 120 k-points): 29 s on 4 vCPUs (Intel Xeon).", "Our DFT code, r²SCAN+rVV10 single point (12 atoms, 120 k-points): 22 s on 4 vCPUs (AMD EPYC).", "Together these used 3.4 vCPU-minutes."]}}